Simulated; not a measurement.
{"formula": "MgCu2", "space_group": "Fd-3m", "property": "vacancy", "of": {"defect": "Cu vacancy", "charge": 0}, "method": {"name": "r²SCAN supercell, relaxed in a fixed cell", "program": "dft", "known_error": "In 25 pure metals the vacancy's energy was 0.3 eV from the measured one on average and up to 1.1 eV off; no alloy or metallic compound was checked, and of magnetic compounds only two oxides, whose O vacancies were 0.3 and 0.9 eV too high."}, "notes": ["It is in a supercell of 48 atoms that repeats every 9.8 Å.", "In the compound the chemical potential of Cu is at most its element's, and wherever it is lower, the vacancy costs less by as much."], "caution": "Some of these results are doubtful; see the notes after them.", "values": {"formation_energy_with_its_atom_put_in_its_element_eV": 1.22, "the_same_with_no_atom_moved_eV": 1.24, "element_as": "fcc Cu (space group Fm-3m)", "change_of_net_moment_muB": 0.0}, "structure": {"origin_choice": 2, "cell": {"a": 6.958}, "sites": [["Mg", "8a", 0.125, 0.125, 0.125], ["Cu", "16d", 0.5, 0.5, 0.5]], "relaxed_in": "r²SCAN", "starting_structure": "a measured one from the Crystallography Open Database"}, "ground_state": {"method": "r²SCAN", "program": "dft", "energy_above_hull_meV_per_atom": 0, "magnetic_order": "none"}, "notes_on_the_results": {"notes": ["The energy with no atom moved is rough, since it adds the gain by relaxing as found on the relaxation's coarser k-points.", "Relaxing moves the nearest atoms: 6 Cu by 0.03 Å inwards; 6 Mg by 0.02 Å outwards.", "The final run's finer k-points raised the vacancy's energy by 0.09 eV, which is included. A learned potential (PET-OMat) gave DFT its first guess, and found no other low minimum by pushing the atoms around this vacancy."]}, "run_times": {"this_property": ["The learned potential PET-OMat, relaxations of a supercell with a vacancy (47 atoms, 1 defect position): 19 s on 16 vCPUs (AMD EPYC).", "r²SCAN relaxation in a fixed cell, 2 runs (3×3×3 k-mesh, 4 steps): 18 s (47 atoms) and 23 s (48 atoms) on 16 vCPUs (Intel Xeon).", "r²SCAN single point, 3 runs (47 atoms): from 52 s (3×3×3 k-mesh, spin-polarised) to 1.7 min (6×6×6 k-mesh) on 16 vCPUs (Intel Xeon), summing to 3.6 min.", "r²SCAN single point, 3 runs: from 5 s (6 atoms, 6×6×6 k-mesh) to 47 s (47 atoms, 3×3×3 k-mesh) on 4 vCPUs (Intel Xeon), summing to 62 s.", "Together these used 78 vCPU-minutes.", "Its runs, timed or not, include those on the perfect crystal, but not any shared ones behind its element's energy."]}}